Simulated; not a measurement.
{"formula": "RbIn2CrF6", "space_group": "Pnnm", "property": "orbital make-up of the electronic states", "method": {"name": "r²SCAN+U (U = 1 eV on Cr), with Löwdin's projections of the states", "program": "our DFT code", "known_error": "In our tests on eleven compounds of Cr to Ni, VASP's U, which acts on other orbitals than our DFT code's, gave the d states 1 to 9 points more of the valence edge, in one made the lowest empty state another band's, and moved the d states' centre up by up to 0.4 eV and the anion's p down by up to 0.6 in the five where those were compared, while another choice of orbitals often changes a share by 10 to 60% of itself."}, "notes": ["Our DFT code projects the states on free atoms' orbitals, made orthogonal by Löwdin's method, and our own script averages over energy, so counts and shares are approximate.", "A shell's centre is the mean energy of the middle 80% of its filled states, over all its element's atoms, and its marks are the means around their 10% and 90% points. Its count includes its share of the bonds, so a formally empty shell has one too.", "What a shell has below the lowest energy that is counted, as in the 2s bands of N, O and F, is left out, so its count can be short.", "Energies are from the valence-band top, and states are counted down to −12 eV, or −17 for Rb 4p and In 5s. A shell may have gaps between its marks, so its centre is a mean and needn't be a level. Weight in a distant band can pull a mark far out, and the centre too.", "The U lowers the filled states of the shell that it acts on and raises the empty ones, so these figures depend on its size.", "The shares of the highest filled and the lowest empty state are means over any states that are degenerate with them. Those within 0.3 eV can differ, since a flatter band nearby can outweigh that state.", "The rest of the states lies in shells that aren't named, such as most elements' outer s, or in no orbital, as between the atoms. Most metals' empty p shells aren't projected on, so their neighbours' counts and shares take in part of that weight.", "These states are calculated without spin–orbit coupling, which would split In 5p and Rb 4p.", "The remaining notes are on the crystal's structure and ground state.", "In our tests on five chlorides and bromides, the gap in r²SCAN with a U was up to 1.5 eV too narrow. We have tested no fluoride, whose gap may be several eV too narrow.", "r²SCAN+U can choose the wrong magnetic order, or give one to a crystal that really has none."], "caution": "The crystal's structure or ground state is in some doubt; see the notes after the results.", "values": {"filled_shells": {"Rb 4p": {"electrons_per_atom": 5.9, "centre_eV": -9.79, "lower_mark_eV": -9.8, "upper_mark_eV": -9.5}, "In 5s": {"electrons_per_atom": 1.7, "centre_eV": -1.4, "lower_mark_eV": -5.9, "upper_mark_eV": -0.2}, "In 5p": {"electrons_per_atom": 0.6, "centre_eV": -3.12, "lower_mark_eV": -6.6, "upper_mark_eV": -0.3}, "Cr 3d": {"electrons_per_atom": 3.9, "centre_eV": -2.87, "lower_mark_eV": -5.7, "upper_mark_eV": -0.9}, "F 2p": {"electrons_per_atom": 5.6, "centre_eV": -4.4, "lower_mark_eV": -5.7, "upper_mark_eV": -3.1}}, "shares_within_0.3_eV_of_the_valence_band_top_percent": {"In 5s": 57, "F 2p": 23, "Cr 3d": 10, "In 5p": 8, "the rest": 2}, "shares_within_0.3_eV_of_the_conduction_band_bottom_percent": {"Cr 3d": 67, "F 2p": 13, "In 5p": 9, "the rest": 9}, "shares_of_the_highest_filled_state_percent": {"In 5s": 44, "F 2p": 27, "Cr 3d": 17, "In 5p": 11, "the rest": 2}, "shares_of_the_lowest_empty_state_percent": {"Cr 3d": 64, "In 5p": 14, "F 2p": 9, "the rest": 13}, "other_spins_edge_below_the_valence_band_top_eV": 0.15, "other_spins_edge_above_the_conduction_band_bottom_eV": 0.54, "top_and_bottom_have_opposite_spins": false}, "structure": {"cell": {"a": 7.163, "b": 9.013, "c": 5.808}, "sites": [["Rb", "2a", 0, 0, 0], ["In", "4g", 0.4308, 0.2366, 0], ["Cr", "2c", 0, 0.5, 0], ["F", "4g", 0.0997, 0.3017, 0], ["F", "8h", 0.1718, 0.5552, 0.2405]], "relaxed_in": "r²SCAN+U (U = 1 eV on Cr)", "starting_structure": "a calculated one from the Alexandria database"}, "ground_state": {"method": "r²SCAN+U", "program": "our DFT code", "energy_above_hull_meV_per_atom": 44, "magnetic_order": "ferromagnetic", "kind_of_order_is_decided_in_this_method": false}, "notes_on_the_results": {"notes": ["The highest energy at which Rb 4p holds most of the states is −9.74 eV, and the next band begins 3.25 eV above that.", "The remaining notes are on the crystal's structure and ground state.", "The magnetic order is undecided, since the lowest states are too close to rank with confidence.", "The gap depends on the order: in r²SCAN+U and on the same k-points, another state, with opposed spins and no net moment, has a gap that is 0.22 eV wider."]}, "run_times": {"this_property": ["Our DFT code, r²SCAN+U single point with density of states (20 atoms, 60 k-points, 480-point k-mesh for the density of states, spin-polarised): 43 s on 16 vCPUs (AMD EPYC)."]}}